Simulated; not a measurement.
{"material": "HfO2 with Sc on 6.25% of the cation sites and Mo on 3.12% of the cation sites, stress-free", "series": ["Fluorite oxides with 2 Sc on cation sites and 1 Mo on cation sites, in a cell of 32 formula units, stress-free: the host changes", "HfO2 with 2 X on cation sites and 1 Mo on cation sites, in a cell of 32 formula units, stress-free: the element X changes", "HfO2 with 2n Sc on cation sites and n Mo on cation sites, in a cell of 32 formula units, stress-free: the number n changes"], "method": "Plane-wave PAW DFT in our DFT code, with static nuclei, in a neutral periodic cell of 32 formula units, Hf29Sc2MoO64. Structures were searched with the learned potential PET-MAD, which also proposed the steps, and relaxed on r²SCAN+rVV10's forces at the k-point (¼, ¼, ¼). Values in r²SCAN, PBEsol and LDA are each relaxed again in that functional, on its own lattice, and HSE06's are single points on the r²SCAN+rVV10 structures. Energies, gaps and charges are taken on four k-points that include Γ, after a search for lower electronic states, which also tries spin in the main method, and in the others if the gap is narrow. A gap is between the last filled and the first empty level there, a defect's included. The smooth cutoff is centred at 570 eV, or 510 eV in HSE06. The cell's edges are free and its angles held. The polar phase's long axis is a, its polar and spacer layers alternate along b, and its polar axis is c. Space groups are those of the pure oxides. The starting state was tested for a plateau by relaxing its atoms further, towards 0.001 eV/Å, and then its cell if they moved, and any fall of over 0.5 meV per formula unit was kept. The reversed states and any minimum on a route weren't tested so. The cations are in one fixed quasi-random arrangement. Coordinations are Hoppe's effective ones, with their weighted bond lengths. The dopants' and vacancies' sites aren't searched again in the reversed state, so it can differ in energy. Uniform reversal is a climbing elastic band on which the rows of anions along c are held in step, as is the ions' net shift along a and b. The atoms are otherwise free. A barrier is its top over the starting state. That top wasn't tested for a second unstable direction, so a lower way may lie beside it. The polarisation is half the charge that a reversal moves along c, by Berry phases. Those phases, and the images' and the reversed state's energies, are at (¼, ¼, ¼). The steepest slope is the field along c at which the band's own path would run downhill throughout. Nothing is relaxed in a field, so it only estimates the intrinsic coercive field. Real films switch by nuclei and moving walls, at lower fields. The free path holds no atoms, and its barrier depends on the cell's size. It was searched with PET-MAD, on which its way between the saddles rests. The other methods have only the saddle that is highest in the main one.", "known_errors": ["The checks against measurements give mean differences, for r²SCAN+rVV10 unless another method is named. Our marks were set beforehand. A value's is in brackets, and changes between compositions or stresses have to be within 50% of their size, with 80% going the right way.", "The polarisation by the tetragonal route, against spontaneous ones inferred from Y-doped HfO2 films: 12% off on 3 values (mark 20%). This met our marks.", "That polarisation, against √3 times the remanent one of (111) HfO2 films with Ce, Y or Zr: 2.1 times as large on 5 values (mark 20%); the changes are 46% off; 2 of 2 go the right way. This missed our marks. A remanent value counts only the part of a film that is polar and switches.", "The steepest slope of a uniform reversal's energy against its polarisation, on the route where it's least, against the coercive fields along c of (111) HfO2 films with Ce, Y or Zr: 7.7 times as large on 5 values (mark 50%). This missed our marks. Films switch by nuclei and moving walls.", "Barriers have no measured values. Other dopants weren't checked, nor the effects of vacancies or strain.", "VASP's r²SCAN+rVV10 differs by 4% on 22 barriers (of 74 meV per formula unit on average).", "In undoped crystals, on 24 barriers (of 106 meV per formula unit on average), the differences from the RPA are 5% for r²SCAN+rVV10, 7% for r²SCAN, 5% for PBEsol, 9% for LDA and 12% for HSE06.", "The free path is searched twice, the second time harder, and the lower sound one is kept. ", "Our DFT code warns that the Berry phases' mesh is coarse, but 2×2×4 k-points changed 15 polarisations by 0.3% at most.", "Another quasi-random arrangement of the dopants changed 48 uniform barriers by 11% on average, and 37 meV per formula unit at most."], "starting_state": {"r²SCAN+rVV10": {"a_b_c_A": [5.229, 5.008, 5.039], "volume_per_cation_site_A3": 33.0, "by_element": {"Sc": {"coordination": 6.5, "bond_A": 2.147, "bader_charge_e": 2.13}, "Hf": {"coordination": 6.7, "bond_A": 2.129, "bader_charge_e": 2.73}, "Mo": {"coordination": 6.0, "bond_A": 1.957, "bader_charge_e": 2.86}, "O": {"coordination": 3.4, "bond_A": 2.119, "bader_charge_e": -1.35}}, "mean_anion_shifts_from_fluorite_A": {"tetragonal_along_a": 0.355, "polar_along_c": 0.283, "antipolar_along_c": 0.285}}, "gap_eV": {"r²SCAN+rVV10": 2.13, "HSE06": 3.13}}, "uniform_reversal": {"by the tetragonal structure": {"motion": "The threefold oxygens go back through their fluorite sites, and the same layers end polar.", "barrier_meV_per_formula_unit": {"r²SCAN+rVV10": 68.1, "r²SCAN": 66.9, "PBEsol": 64.1, "LDA": 66.2, "HSE06": 58.6}, "polarisation_uC_per_cm2": {"r²SCAN+rVV10": 54.0, "r²SCAN": 51.6, "PBEsol": 54.2, "LDA": 57.0}, "steepest_slope_as_a_field_there_and_back_MV_per_cm": {"r²SCAN+rVV10": [16.0, 15.9], "r²SCAN": [14.7, 16.3], "PBEsol": [15.4, 14.8], "LDA": [16.3, 16.6]}, "reversed_state's_energy_meV_per_formula_unit": {"r²SCAN+rVV10": -2.1, "r²SCAN": -1.7, "PBEsol": -1.7, "LDA": -2.1}, "r²SCAN+rVV10": {"tetragonal_minimum": "yes", "anions'_mean_travel_against_the_cations_A": 0.569, "effective_charge_of_an_anion_over_that_travel_e": -1.95, "images": {"charge_switched_uC_per_cm2": [0.0, 7.7, 15.0, 23.2, 34.4, 41.7, 53.4, 65.1, 72.0, 83.8, 92.6, 100.2, 108.0], "energy_meV_per_formula_unit": [0.0, 9.0, 30.5, 55.2, 68.1, 65.0, 59.8, 65.0, 68.1, 56.1, 30.2, 7.5, -2.1], "largest_force_left_eV_per_A": 0.06}}, "top": {"r²SCAN+rVV10": {"a_b_c_A": [5.204, 5.047, 5.051], "volume_per_cation_site_A3": 33.17, "by_element": {"Sc": {"coordination": 6.0, "bond_A": 2.132, "bader_charge_e": 2.14}, "Hf": {"coordination": 6.4, "bond_A": 2.125, "bader_charge_e": 2.74}, "Mo": {"coordination": 4.2, "bond_A": 1.824, "bader_charge_e": 2.83}, "O": {"coordination": 3.1, "bond_A": 2.108, "bader_charge_e": -1.35}}, "mean_anion_shifts_from_fluorite_A": {"tetragonal_along_a": 0.298, "polar_along_c": 0.095, "antipolar_along_c": 0.077}}, "gap_eV": {"r²SCAN+rVV10": 2.47, "HSE06": 3.46}}}, "with the layers changing roles": {"motion": "The spacer layers turn polar as the polar ones turn into spacers. Halfway is the Pbcn structure, or the tetragonal one where the antipolar shift vanishes.", "barrier_meV_per_formula_unit": {"r²SCAN+rVV10": 82.0, "r²SCAN": 55.4, "PBEsol": 79.6, "LDA": 123.5, "HSE06": 40.9}, "HSE06_along_the_band": {"about": "The r²SCAN+rVV10 top is image 8, where the start is 0. HSE06 was run on each inner image whose r²SCAN+rVV10 energy over the start is positive and exceeds 80% of HSE06's at that top, and its highest counts as its top. Its own path wasn't relaxed.", "energy_by_image_meV_per_formula_unit": {"2": 22.3, "3": 34.2, "4": 30.6, "5": 4.6, "6": -14.8, "7": 7.8, "8": 37.3, "9": 40.9, "10": 28.7}}, "another_way": "In r²SCAN+rVV10 this band keeps an antipolar shift halfway, as the Pbcn structure does. A second band to the same state, begun by the tetragonal structure, has a barrier of 73.7 meV per formula unit. So this route's other values aren't for the lowest way to that state.", "polarisation_uC_per_cm2": {"r²SCAN+rVV10": 53.9, "r²SCAN": 51.6, "PBEsol": 54.1, "LDA": 56.9}, "steepest_slope_as_a_field_there_and_back_MV_per_cm": {"r²SCAN+rVV10": [14.3, 14.7], "r²SCAN": [19.7, 17.8], "PBEsol": [15.0, 14.2], "LDA": [19.0, 19.7]}, "reversed_state's_energy_meV_per_formula_unit": {"r²SCAN+rVV10": 1.8, "r²SCAN": 2.2, "PBEsol": 1.8, "LDA": 1.3}, "antipolar_shift_near_halfway_A": {"r²SCAN+rVV10": 0.4, "r²SCAN": 0.41, "PBEsol": 0.4, "LDA": 0.39}, "r²SCAN+rVV10": {"anions'_mean_travel_against_the_cations_A": 0.568, "effective_charge_of_an_anion_over_that_travel_e": -1.96, "images": {"charge_switched_uC_per_cm2": [0.0, 10.4, 21.4, 31.3, 39.5, 48.4, 54.0, 58.9, 68.6, 76.1, 85.9, 97.6, 107.9], "energy_meV_per_formula_unit": [0.0, 14.3, 45.2, 69.7, 77.8, 66.2, 55.7, 82.1, 74.9, 50.2, 16.2, 1.8], "largest_force_left_eV_per_A": 0.07}}, "top": {"r²SCAN+rVV10": {"a_b_c_A": [5.499, 4.987, 5.11], "volume_per_cation_site_A3": 35.03, "by_element": {"Sc": {"coordination": 5.9, "bond_A": 2.112, "bader_charge_e": 2.14}, "Hf": {"coordination": 5.8, "bond_A": 2.083, "bader_charge_e": 2.73}, "Mo": {"coordination": 5.3, "bond_A": 1.893, "bader_charge_e": 2.9}, "O": {"coordination": 2.9, "bond_A": 2.074, "bader_charge_e": -1.35}}, "mean_anion_shifts_from_fluorite_A": {"tetragonal_along_a": 0.48, "polar_along_c": -0.09, "antipolar_along_c": 0.309}}, "gap_eV": {"r²SCAN+rVV10": 2.56, "HSE06": 3.58}}}, "across the cation planes": {"motion": "The threefold oxygens go on through a plane of cations, by the Pbcm structure. That moves charge the opposite way to the other two routes.", "barrier_meV_per_formula_unit": {"r²SCAN+rVV10": 161.4, "r²SCAN": 174.9, "PBEsol": 162.8, "LDA": 158.5, "HSE06": 191.8}, "polarisation_uC_per_cm2": {"r²SCAN+rVV10": 68.4, "r²SCAN": 70.1, "LDA": 67.7}, "steepest_slope_as_a_field_there_and_back_MV_per_cm": {"r²SCAN+rVV10": [17.4, 17.4], "r²SCAN": [18.4, 18.3], "PBEsol": [18.1, 18.0], "LDA": [18.9, 18.6]}, "reversed_state's_energy_meV_per_formula_unit": {"r²SCAN+rVV10": 1.9, "r²SCAN": 2.3, "PBEsol": 2.0, "LDA": 1.4}, "r²SCAN+rVV10": {"anions'_mean_travel_against_the_cations_A": 0.692, "effective_charge_of_an_anion_over_that_travel_e": -2.04, "images": {"charge_switched_uC_per_cm2": [0.0, 8.3, 19.5, 33.8, 50.4, 68.4, 86.5, 103.2, 117.4, 128.6, 136.8], "energy_meV_per_formula_unit": [0.0, 10.1, 43.9, 95.2, 142.3, 161.4, 142.5, 96.6, 46.2, 12.2, 1.9], "largest_force_left_eV_per_A": 0.07}}, "top": {"r²SCAN+rVV10": {"a_b_c_A": [5.252, 4.962, 4.942], "volume_per_cation_site_A3": 32.2, "by_element": {"Sc": {"coordination": 5.8, "bond_A": 2.119, "bader_charge_e": 2.12}, "Hf": {"coordination": 6.2, "bond_A": 2.116, "bader_charge_e": 2.72}, "Mo": {"coordination": 5.6, "bond_A": 1.92, "bader_charge_e": 2.84}, "O": {"coordination": 3.0, "bond_A": 2.093, "bader_charge_e": -1.34}}, "mean_anion_shifts_from_fluorite_A": {"tetragonal_along_a": 0.367, "polar_along_c": 0.615, "antipolar_along_c": 0.615}}, "gap_eV": {"r²SCAN+rVV10": 2.17, "HSE06": 3.09}}}}, "easiest_uniform_route": {"r²SCAN+rVV10": "by the tetragonal structure", "r²SCAN": "with the layers changing roles", "PBEsol": "by the tetragonal structure", "LDA": "by the tetragonal structure", "HSE06": "with the layers changing roles", "note": "r²SCAN+rVV10 counts the second band with the layers changing roles. The other methods have only the first bands."}, "lowest_free_path_found": {"search": "PET-MAD relaxed 14 paths, towards 3 reversed states. The one that was kept, by its r²SCAN+rVV10 top, began as the route across the cation planes, taken by single rows of oxygen. It has 5 high summits in PET-MAD, of which r²SCAN+rVV10 refined 1. No path began from the second, lower band with the layers changing roles, which might have led to a lower one.", "barrier_meV_per_formula_unit": {"r²SCAN+rVV10": 58.0, "PBEsol": 57.4, "LDA": 57.1}, "PET-MAD": {"deepest_well_on_the_way_under_both_polar_states_meV_per_formula_unit": 9}, "r²SCAN+rVV10": {"barrier_eV_per_cell": 1.86, "barrier_over_the_lowest_uniform_one": 0.85, "rows_of_oxygen_at_the_top": {"under a fifth of the way": 0, "on their way": 3, "over four fifths of the way": 5}}, "top": {"r²SCAN+rVV10": {"a_b_c_A": [5.218, 4.977, 5.043], "volume_per_cation_site_A3": 32.74, "by_element": {"Sc": {"coordination": 6.3, "bond_A": 2.14, "bader_charge_e": 2.13}, "Hf": {"coordination": 6.7, "bond_A": 2.129, "bader_charge_e": 2.73}, "Mo": {"coordination": 5.6, "bond_A": 1.931, "bader_charge_e": 2.83}, "O": {"coordination": 3.3, "bond_A": 2.116, "bader_charge_e": -1.35}}, "mean_anion_shifts_from_fluorite_A": {"tetragonal_along_a": 0.32, "polar_along_c": 0.827, "antipolar_along_c": 0.821}}, "gap_eV": {"r²SCAN+rVV10": 2.11, "HSE06": 3.09}}}, "changes": {"from": "HfO2, stress-free", "the barrier to uniform reversal by the tetragonal structure, in meV per formula unit": {"r²SCAN+rVV10": -17.5, "r²SCAN": -17.7, "PBEsol": -15.7, "LDA": -12.7, "HSE06": -21.6, "methods_agree_on_the_sign": "yes"}, "the barrier to uniform reversal with the layers changing roles, in meV per formula unit": {"r²SCAN+rVV10": -10.8, "r²SCAN": -10.1, "PBEsol": -10.7, "LDA": -11.1, "HSE06": -11.1, "methods_agree_on_the_sign": "yes"}, "the barrier to uniform reversal across the cation planes, in meV per formula unit": {"r²SCAN+rVV10": -6.3, "r²SCAN": -7.1, "PBEsol": -7.7, "LDA": -7.7, "HSE06": -8.3, "methods_agree_on_the_sign": "yes"}, "the barrier on the lowest free path found, in meV per formula unit": {"r²SCAN+rVV10": -2.9, "PBEsol": -2.6, "LDA": -2.6, "HSE06": -3.0, "methods_agree_on_the_sign": "yes"}, "the polarisation that reverses by the tetragonal structure, in μC/cm²": {"r²SCAN+rVV10": 0.1, "r²SCAN": -0.6, "PBEsol": -0.2, "LDA": 0.1, "methods_agree_on_the_sign": "too close to tell"}, "the polarisation that reverses across the cation planes, in μC/cm²": {"r²SCAN+rVV10": 0.2, "r²SCAN": 0.8, "PBEsol": 0.6, "LDA": 0.3, "methods_agree_on_the_sign": "too close to tell"}}, "r²SCAN+rVV10_structure_at_the_top_by_the_tetragonal_structure": {"cell_A": [[10.409, 0.0, 0.0], [0.0, 10.094, 0.0], [0.0, 0.0, 10.102]], "fractional_positions": {"Sc": "0.0112 0.9997 0.0124; 0.5140 0.4935 0.5151", "Hf": "0.0082 0.0058 0.5117; 0.9860 0.2431 0.2551; 0.9999 0.2476 0.7622; 0.0012 0.5008 0.0105; 0.9952 0.5053 0.5182; 0.9901 0.7518 0.2654; 0.9968 0.7523 0.7703; 0.2413 0.0061 0.2593; 0.2450 0.0000 0.7628; 0.2520 0.2445 0.0070; 0.2598 0.2451 0.5146; 0.2449 0.5016 0.7587; 0.2623 0.7532 0.0123; 0.2482 0.7476 0.5145; 0.5020 0.0057 0.0148; 0.5043 0.9955 0.5107; 0.5027 0.2493 0.2731; 0.4942 0.2481 0.7624; 0.5102 0.5095 0.0089; 0.5036 0.7497 0.2612; 0.4888 0.7403 0.7524; 0.7446 0.0034 0.2591; 0.7460 0.0025 0.7644; 0.7561 0.2429 0.0066; 0.7593 0.2468 0.5154; 0.7419 0.5023 0.2636; 0.7454 0.5039 0.7630; 0.7562 0.7546 0.0093; 0.7522 0.7507 0.5175", "Mo": "0.2382 0.5019 0.2646", "O": "0.1437 0.1334 0.1424; 0.1036 0.1451 0.3938; 0.1497 0.1262 0.6410; 0.1088 0.1364 0.8918; 0.0859 0.3847 0.1525; 0.1661 0.3989 0.3928; 0.0982 0.3771 0.6375; 0.1559 0.3870 0.8980; 0.1594 0.6216 0.1528; 0.0951 0.6385 0.3989; 0.1424 0.6296 0.6466; 0.1039 0.6372 0.9037; 0.0996 0.8735 0.1521; 0.1601 0.8944 0.4059; 0.0930 0.8810 0.6499; 0.1587 0.8835 0.8994; 0.3954 0.1416 0.1361; 0.3545 0.1078 0.3907; 0.3990 0.1179 0.6368; 0.3535 0.1145 0.8893; 0.3255 0.3879 0.1640; 0.4079 0.3534 0.4144; 0.3416 0.3570 0.6654; 0.4101 0.3593 0.9170; 0.4047 0.6368 0.1276; 0.3344 0.6093 0.3699; 0.3902 0.6162 0.6256; 0.3538 0.6169 0.8825; 0.3491 0.8833 0.1487; 0.4087 0.8462 0.4114; 0.3405 0.8622 0.6554; 0.4109 0.8601 0.9046; 0.6456 0.1357 0.1402; 0.6043 0.1218 0.3886; 0.6489 0.1275 0.6381; 0.6027 0.1370 0.8915; 0.5772 0.3965 0.1619; 0.6593 0.3725 0.3984; 0.5991 0.3808 0.6594; 0.6614 0.3939 0.9117; 0.6537 0.6336 0.1359; 0.5966 0.6224 0.3832; 0.6448 0.6295 0.6391; 0.6048 0.6395 0.8857; 0.5943 0.8900 0.1536; 0.6558 0.8791 0.3991; 0.5924 0.8804 0.6527; 0.6587 0.8969 0.9101; 0.8918 0.1126 0.1348; 0.8536 0.1195 0.3868; 0.9014 0.1253 0.6347; 0.8553 0.1254 0.8791; 0.8341 0.3600 0.1526; 0.9129 0.3664 0.4002; 0.8481 0.3737 0.6476; 0.9078 0.3667 0.8989; 0.9047 0.6121 0.1484; 0.8451 0.6179 0.3974; 0.8954 0.6236 0.6471; 0.8537 0.6188 0.8950; 0.8406 0.8572 0.1608; 0.9079 0.8668 0.4070; 0.8431 0.8687 0.6543; 0.9051 0.8677 0.9045"}}, "run_times": ["tighter r²SCAN+rVV10 relaxations of the phases in our DFT code, 15 runs (96 atoms): 65 to 282 s each on 8 vCPUs (AMD EPYC 9755).", "one route's r²SCAN+rVV10 relaxations and elastic bands in our DFT code, with starts and steps from PET-MAD, 4 runs (96 atoms): 849 to 1,603 s each on 8 vCPUs (AMD EPYC 9755).", "a search for paths with PET-MAD, and its r²SCAN+rVV10 saddles in our DFT code, 2 runs (96 atoms): 1,139 to 1,479 s each on 16 vCPUs (AMD EPYC 9755, Intel Xeon 6975P-C).", "r²SCAN+rVV10 single points in our DFT code, with a search for lower electronic states and Bader charges (96 atoms): 2,604 s on 8 vCPUs (AMD EPYC 9755).", "the phases, bands and saddle relaxed again in r²SCAN, in our DFT code, with steps from PET-MAD (96 atoms): 3,069 s on 8 vCPUs (AMD EPYC 9755).", "tighter r²SCAN relaxations of the phases in our DFT code (96 atoms): 445 s on 8 vCPUs (AMD EPYC 9755).", "r²SCAN single points in our DFT code, with a search for lower electronic states (96 atoms): 1,066 s on 8 vCPUs (AMD EPYC 9755).", "the phases, bands and saddle relaxed again in PBEsol, in our DFT code, with steps from PET-MAD (96 atoms): 1,638 s on 8 vCPUs (AMD EPYC 9755).", "tighter PBEsol relaxations of the phases in our DFT code (96 atoms): 434 s on 8 vCPUs (AMD EPYC 9755).", "PBEsol single points in our DFT code, with a search for lower electronic states (96 atoms): 286 s on 8 vCPUs (AMD EPYC 9755).", "the phases, bands and saddle relaxed again in LDA, in our DFT code, with steps from PET-MAD (96 atoms): 1,863 s on 8 vCPUs (AMD EPYC 9755).", "tighter LDA relaxations of the phases in our DFT code (96 atoms): 206 s on 8 vCPUs (AMD EPYC 9755).", "LDA single points in our DFT code, with a search for lower electronic states (96 atoms): 224 s on 8 vCPUs (AMD EPYC 9755).", "HSE06 single points in our DFT code, with a search for lower electronic states, 2 runs (96 atoms): 82 to 87 s each on one H100.", "r²SCAN+rVV10 single points in our DFT code, with a search for lower electronic states and Berry phases (96 atoms): 5,835 s on 8 vCPUs (Intel Xeon Platinum 8124M).", "r²SCAN single points in our DFT code, with a search for lower electronic states and Berry phases (96 atoms): 2,947 s on 8 vCPUs (AMD EPYC 9755).", "PBEsol single points in our DFT code, with a search for lower electronic states and Berry phases (96 atoms): 800 s on 8 vCPUs (AMD EPYC 9755).", "LDA single points in our DFT code, with a search for lower electronic states and Berry phases (96 atoms): 735 s on 8 vCPUs (AMD EPYC 9755).", "r²SCAN+rVV10 single points in our DFT code, with a search for lower electronic states, 3 runs (96 atoms): 259 to 411 s each on 8 vCPUs (AMD EPYC 9755)."]}